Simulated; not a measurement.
{"formula": "Sr5Ti2N6", "space_group": "C2/c", "property": "point defect", "of": {"defect": "N vacancy", "site": ["N", "8f", 0.0555, 0.4847, 0.3761]}, "method": {"name": "DD-RSH-CAM supercell at one k-point, with the atoms held where r²SCAN left them after a search in PBEsol, and corrected for its size", "program": "VASP 6.6.1, with our DFT code for the band gap and the permittivities, and pydefect 0.10.1 for the correction", "known_error": "Seven anion vacancies' levels were 0.2 eV from measured ones on average."}, "notes": ["VASP then ran DD-RSH-CAM on four of the defect's structures and on the perfect cell, with the atoms held. Those are the states that were stable in r²SCAN or might become so, and the hybrid hasn't tested any other charge. The valence-band top is the perfect cell's highest level, moved by r²SCAN's step from its k-point to the true top, and the gap of 3.1 eV is DD-RSH-CAM's by our DFT code. DD-RSH-CAM's share of exact exchange falls from 100% at short range to 19% at long range, which is the inverse of the crystal's electronic permittivity, and is half way between at 0.4 Å. Where a band edge is made of d levels whose shell isn't full, DD-RSH-CAM's gap can be far too wide: by 1 to 3 eV in the monoxides from MnO to NiO (Liu et al., 2020, J. Phys.: Condens. Matter 32, 015502). In our tests it is 0.7 eV too wide in TiO₂, whose shell is empty, and in LiCoO₂, whose cobalt has no moment, it is 6.5 eV where HSE06 gives 4.2.", "The remaining notes are on the crystal's structure and ground state.", "The gap in r²SCAN is typically 20 to 30% too narrow, by our tests."], "caution": "Some of these results are doubtful; see the notes after them.", "structure": {"cell": {"a": 10.581, "b": 6.826, "c": 13.593, "beta": 101.83}, "sites": [["Sr", "4e", 0, 0.1426, 0.25], ["Sr", "8f", 0.0402, 0.2371, 0.0012], ["Sr", "8f", 0.1559, 0.3812, 0.7213], ["Ti", "8f", 0.224, 0.3905, 0.4285], ["N", "8f", 0.0555, 0.4847, 0.3761], ["N", "8f", 0.1479, 0.0261, 0.6444], ["N", "8f", 0.2121, 0.1044, 0.4266]], "relaxed_in": "r²SCAN", "starting_structure": "a calculated one from the Materials Project"}, "values": {"host_band_gap_eV": 3.08, "stable_charges": [2, 1, 0], "transition_levels": [{"charges": "+2/+1", "above_valence_band_eV": 1.43, "below_conduction_band_eV": 1.65}, {"charges": "+1/0", "above_valence_band_eV": 2.84, "below_conduction_band_eV": 0.24}]}, "ground_state": {"method": "r²SCAN", "program": "our DFT code", "energy_above_hull_meV_per_atom": 35, "magnetic_order": "none"}, "notes_on_the_results": {"notes": ["Charges from +3 to −1 were calculated, in a supercell of 78 atoms whose images lie 10.6 Å apart. There, at one mean-value k-point, away from Γ, VASP relaxed ten defect structures with PBEsol, and then, with r²SCAN, the best at each charge that the defect held. A relaxation stops, often at its first step in the second functional, once it is predicted to gain under 4 meV more in the first or 8 meV in the second, and that gain is counted. One that runs out of steps may have up to 50 meV left. The size correction (after Kumagai and Oba) uses a static permittivity of 15.0 to 19.2 by axis. Of three sites it is on the one that is lowest at a charge of +3, by 0.68 and 0.84 eV in PBEsol. Its other charges were started only there, and on another site its levels may differ.", "As the Fermi level rises through the gap, the defect's charge goes from +2 to +1, then 0. (+2/+1) lies 1.43 eV above the valence-band top and 1.65 eV below the conduction-band bottom. (+1/0) lies 2.84 eV above the valence-band top and 0.24 eV below the conduction-band bottom. No negative state was found to be stable in the gap.", "Counting from the valence-band top, the study from r²SCAN's energies, in HSE06's gap of 2.6 eV, has (+2/+1) at 1.18 eV; (+1/0) at 2.41 eV. That puts (+2/+1) 1.41 eV and (+1/0) 0.18 eV below HSE06's conduction-band bottom.", "At a charge of +2, with one unpaired electron and 57% of the atoms' spin on one Ti, its nearest Ti (at first 1.89 Å away) moves about 0.05 Å inwards. At a charge of +1, its nearest Ti (at first 1.89 Å away) moves by under 0.05 Å on average. At a charge of 0, with one unpaired electron and 57% of the atoms' spin on one Ti, its nearest Ti (at first 1.89 Å away) moves by under 0.05 Å on average.", "At a charge of +3, DD-RSH-CAM leaves a force of 1.3 eV/Å, net of any in the perfect cell, on an atom of a localised state that misses being stable by 0.00 eV, so that state might gain up to some tenths of an eV by relaxing.", "The remaining notes are on the crystal's structure and ground state.", "The crystal lies 35 meV per atom above another structure of this formula, one built by analogy with a form of Ba₅Ti₂N₆, in space group P-1."]}, "run_times": {"this_property": ["Our DFT code, r²SCAN DFPT permittivity and Born charges with their ground state (26 atoms, 32 k-points, further k-points of its own for the field's response): 83 s on 16 vCPUs (Intel Xeon).", "Our DFT code, RPA@r²SCAN dielectric matrix at one q-point with its ground state (26 atoms, 3 k-points, 2,004 empty bands, 150 eV screening cutoff): 1.7 min on 16 vCPUs (Intel Xeon).", "Our DFT code, DD-RSH-CAM single point (26 atoms, 30 k-points): 2.7 min on 32 vCPUs (Intel Xeon).", "Our DFT code, DD-RSH-CAM's screened stand-in single point with band energies (26 atoms, 30 k-points, bands at 1 k-point): 3.0 min on 32 vCPUs (Intel Xeon).", "Our DFT code, r²SCAN single point (26 atoms, 24 k-points): 22 s on 4 vCPUs (Intel Xeon).", "Our DFT code, HSE06 single point with band energies (26 atoms, 30 k-points, bands at 1 k-point): 3.3 min on 32 vCPUs (Intel Xeon).", "Our DFT code, r²SCAN single point with band energies (26 atoms, 42 k-points, bands at 4 k-points): 16 s on 16 vCPUs (Intel Xeon).", "Our DFT code, r²SCAN DFPT Γ-point phonons, permittivity and Born charges with their ground state (26 atoms, 32 k-points, further k-points of its own for the field's response): 3.8 min on 16 vCPUs (Intel Xeon).", "pydefect, finite-size charge corrections, 14 runs: 2 to 3 s each on 4 vCPUs, summing to 33 s.", "Its runs, timed or not, include those on the perfect crystal, and the semilocal search for the defect's structures."]}}